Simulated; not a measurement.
{"formula": "K2MnSe2", "space_group": "Ibam", "property": "effective masses", "method": {"name": "r²SCAN+rVV10 without spin–orbit coupling or phonons, as the bare bands' conductivity masses, averaged over each edge's carriers at 300 K", "program": "The DFT code and BoltzTraP2 26.3.1", "known_error": "We have no test on magnets or on bands as narrow as its holes', whose masses depend strongly on the functional, and whose real carriers often hop as small polarons."}, "notes": ["A carrier's mass is the harmonic mean over directions.", "The distance to the next band is the least at one k-point, among the states within 0.1 eV of the edge.", "The moments are held in their order, which a real crystal may have lost at 300 K. Another order, even of nearly the same energy, can halve or double a heavy mass.", "Coordinates of k are in the reciprocal axes of the conventional cell.", "The remaining notes are on the crystal's structure and ground state.", "Without a U, the gap in r²SCAN+rVV10 of a compound with moments on an open d shell can be several times too narrow.", "r²SCAN+rVV10 can choose the wrong magnetic order, or give one to a crystal that really has none."], "structure": {"cell": {"a": 7.065, "b": 13.13, "c": 6.327}, "sites": [["K", "8j", 0.1634, 0.3543, 0], ["Mn", "4a", 0, 0, 0.25], ["Se", "8j", 0.1981, 0.1061, 0]], "relaxed_in": "r²SCAN+rVV10", "starting_structure": "a measured one from the Crystallography Open Database"}, "values": {"electron_mass_mₑ": 0.42, "electron_masses_by_direction_mₑ": {"along a": 0.39, "along c": 0.43, "along b": 0.46}, "electron_density_of_states_mass_mₑ": 0.4, "effective_density_of_conduction_states_at_300_K_per_cm3": 6.4e+18, "conduction_bottom_at": "Γ", "distance_to_the_next_conduction_band_of_its_spin_eV": 0.38, "hole_mass_mₑ": 5.3, "hole_masses_by_direction_mₑ": {"along c": 2.6, "along b": 10, "along a": 12}, "hole_density_of_states_mass_mₑ": 7.5, "effective_density_of_valence_states_at_300_K_per_cm3": 5.1e+20, "valence_top_at": "near k = (0, 0, 0.4)", "distance_to_the_next_valence_band_of_its_spin_eV": 0.01}, "ground_state": {"method": "r²SCAN+rVV10", "program": "dft", "energy_above_hull_meV_per_atom": 0, "magnetic_order": "antiferromagnetic"}, "run_times": {"this_property": ["r²SCAN+rVV10 single point with band energies, 7 runs (10 atoms, 128 k-points, spin-polarised): from 11 s (bands at 1 k-point) to 79 s (bands at 320 k-points) on 16 vCPUs (AMD EPYC), summing to 4.4 min.", "BoltzTraP2, band interpolation and Boltzmann transport (10 atoms, 10 bands, 392 irreducible k-points): 13 s on 4 vCPUs (AMD EPYC).", "Together these used 71 vCPU-minutes."]}}